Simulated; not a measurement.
{"formula": "Y5V2O12", "space_group": "C2/m", "property": "altermagnetism and spin splitting", "method": {"name": "r²SCAN+U (U = 1 eV on V)", "program": "dft", "known_error": "Its classing of a given order agreed with a second analysis for all 137 antiferromagnets in our tests, so it is as sure as the calculated order and structure."}, "notes": ["These values belong to the calculated collinear order, which may well not be the real one, and another order would have others.", "The remaining notes are on the crystal's structure and ground state.", "r²SCAN+U can choose the wrong magnetic order, or give one to a crystal that really has none.", "A U can give moments to a compound with one d electron that really has none, as it does the metal SrVO₃, and VO₂, whose ions really pair."], "caution": "The crystal's structure or ground state is in some doubt; see the notes after the results.", "structure": {"cell": {"a": 12.128, "b": 5.733, "c": 7.27, "beta": 107.52}, "sites": [["Y", "2a", 0, 0, 0], ["Y", "4i", 0.3068, 0, 0.1421], ["Y", "4i", 0.3113, 0, 0.6699], ["V", "4h", 0, 0.2318, 0.5], ["O", "4i", 0.001, 0, 0.6844], ["O", "4i", 0.4997, 0, 0.323], ["O", "8j", 0.1537, 0.2504, 0.0766], ["O", "8j", 0.1582, 0.2572, 0.5781]], "relaxed_in": "r²SCAN+U (U = 1 eV on V)", "starting_structure": "a calculated one from the Alexandria database"}, "values": {"is_altermagnet": false, "largest_spin_moment_within_a_sphere_μB": 0.42}, "ground_state": {"method": "r²SCAN+U", "program": "dft", "energy_above_hull_meV_per_atom": 11, "magnetic_order": "antiferromagnetic", "kind_of_order_is_decided_in_this_method": false}, "notes_on_the_results": {"notes": ["In the calculated order, spins are parallel out to 6.71 Å, and opposed in all of the V–V pairs at 7.27 Å and in all at 7.74 Å. The real crystal's pattern can be another.", "It isn't an altermagnet, since a translation takes one spin's atoms to the other's, which makes the two spins' bands the same at every k-point. None of the orders that were searched is one.", "The remaining notes are on the crystal's structure and ground state.", "The magnetic order is undecided, since the lowest states are too close to rank with confidence.", "The gap depends on the order: in r²SCAN+U and on the same k-points, another state, with a net moment of 1.0 μB per formula unit, has a gap that is 0.13 eV narrower."]}}